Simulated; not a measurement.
{"formula": "YbVO3", "space_group": "P-1", "property": "electric field gradients and quadrupole couplings", "method": {"name": "r²SCAN+U (U = 1 eV on V)", "program": "dft", "known_error": "In our tests on 74 crystals, none a known magnet or with a U, 83 quadrupole couplings lay typically 10% from the measured ones, but small ones can be far off, and in four salts with nearly degenerate d orbitals Fe's Mössbauer splittings were mostly 1.6 to 3 times too large."}, "notes": ["The gradients are for atoms at rest. Vzz is the tensor's principal value of largest size. A coupling is the size of eQVzz/h, for the isotope's tabulated quadrupole moment Q (Stone, IAEA, INDC(NDS)-0833, 2021). A site's number counts its element's sites in the structure's order.", "Spin–orbit coupling is left out, which can move the gradients at and beside Yb. In our tests it moved some heavy elements' by next to nothing, and Bi's in Bi₂Se₃ by over half.", "The gradients are those of the magnetic state, whose order, uneven filling of the orbitals or slight distortion can give a site a gradient or an asymmetry that the structure's symmetry forbids. Where it makes a site's atoms differ, the largest is given. An NQR line leaves out the hyperfine field of that order, which would split it.", "The remaining notes are on the crystal's structure and ground state.", "r²SCAN binds trivalent Yb too weakly, by about 0.6 eV for each Yb atom beyond its usual error, and divalent YbCl₂ by 0.4, in our tests against measurement. It also puts Yb's filled 4f levels too high, which narrows the gap of a compound of divalent Yb or closes it.", "r²SCAN+U can choose the wrong magnetic order, or give one to a crystal that really has none.", "With a U, an order of the d orbitals can distort a crystal far more than it really does."], "caution": "Some of these results are doubtful; see the notes after them.", "values": {"sites": {"Yb1": {"Vzz_1e21_V_per_m2": null}, "Yb2": {"Vzz_1e21_V_per_m2": null}, "V1": {"Vzz_1e21_V_per_m2": -6.84, "asymmetry": 0.38, "Vzz_axis": "at 86° to its shortest bond (to O)", "isotope": "51V", "quadrupole_coupling_size_MHz": 8.6, "highest_NQR_line_MHz": 1.82}, "V2": {"Vzz_1e21_V_per_m2": -4.44, "asymmetry": 0.54, "Vzz_axis": "towards a neighbouring O", "isotope": "51V", "quadrupole_coupling_size_MHz": 5.58, "highest_NQR_line_MHz": 1.16}, "V3": {"Vzz_1e21_V_per_m2": -6.56, "asymmetry": 0.16, "Vzz_axis": "towards a neighbouring O", "isotope": "51V", "quadrupole_coupling_size_MHz": 8.24, "highest_NQR_line_MHz": 1.76}, "V4": {"Vzz_1e21_V_per_m2": 4.12, "asymmetry": 0.72, "Vzz_axis": "at 13° to its shortest bond (to O)", "isotope": "51V", "quadrupole_coupling_size_MHz": 5.18, "highest_NQR_line_MHz": 1.05}, "O1": {"Vzz_1e21_V_per_m2": 2.76, "asymmetry": 0.83, "isotope": "17O", "quadrupole_coupling_size_MHz": 1.71, "highest_NQR_line_MHz": 0.464}, "O2": {"Vzz_1e21_V_per_m2": -2.89, "asymmetry": 0.87, "isotope": "17O", "quadrupole_coupling_size_MHz": 1.79, "highest_NQR_line_MHz": 0.483}, "O3": {"Vzz_1e21_V_per_m2": 2.37, "asymmetry": 0.91, "isotope": "17O", "quadrupole_coupling_size_MHz": 1.47, "highest_NQR_line_MHz": 0.394}, "O4": {"Vzz_1e21_V_per_m2": 2.63, "asymmetry": 0.73, "isotope": "17O", "quadrupole_coupling_size_MHz": 1.63, "highest_NQR_line_MHz": 0.451}, "O5": {"Vzz_1e21_V_per_m2": -3.18, "asymmetry": 0.83, "isotope": "17O", "quadrupole_coupling_size_MHz": 1.97, "highest_NQR_line_MHz": 0.535}, "O6": {"Vzz_1e21_V_per_m2": 3.42, "asymmetry": 0.29, "isotope": "17O", "quadrupole_coupling_size_MHz": 2.12, "highest_NQR_line_MHz": 0.625}}}, "structure": {"cell": {"a": 5.241, "b": 5.525, "c": 7.566, "alpha": 90, "beta": 90.54, "gamma": 90.42}, "sites": [["Yb", "2i", 0.0168, 0.4324, 0.2456], ["Yb", "2i", 0.4791, 0.9338, 0.2499], ["V", "1a", 0, 0, 0], ["V", "1b", 0, 0, 0.5], ["V", "1e", 0.5, 0.5, 0], ["V", "1h", 0.5, 0.5, 0.5], ["O", "2i", 0.1092, 0.9623, 0.7466], ["O", "2i", 0.1903, 0.7036, 0.0563], ["O", "2i", 0.2076, 0.6915, 0.4466], ["O", "2i", 0.3042, 0.2003, 0.0539], ["O", "2i", 0.3039, 0.1996, 0.4448], ["O", "2i", 0.3954, 0.4652, 0.7513]], "relaxed_in": "r²SCAN+U (U = 1 eV on V)", "starting_structure": "a measured one from the Crystallography Open Database"}, "ground_state": {"method": "r²SCAN+U", "program": "dft", "energy_above_hull_meV_per_atom": 0, "magnetic_order": "ferrimagnetic"}, "notes_on_the_results": {"notes": ["In 10²¹ V/m², Vzz comes out as −10.5 (asymmetry 0.80) at Yb1 and −11.1 (asymmetry 1.00) at Yb2. That isn't given as a value, since the f shell may be partly filled, and this calculation can't be relied on for which of its orbitals are filled.", "By Löwdin's projections, V1's d orbitals hold 3.27 electrons, and dxy + dx²−y² − (dxz + dyz)/2 − dz² is −0.55, with z along the axis of Vzz; V2's d orbitals hold 3.29 electrons, and dxy + dx²−y² − (dxz + dyz)/2 − dz² is −0.56, with z along the axis of Vzz; V3's d orbitals hold 3.28 electrons, and dxy + dx²−y² − (dxz + dyz)/2 − dz² is −0.56, with z along the axis of Vzz. These counts move charge from anions to cations, so they compare only between sites with like neighbours, and to about 0.03 electron. A positive imbalance makes Vzz more positive, but uneven p orbitals, which aren't counted, often outweigh it.", "At O1, O2, O3, O4, O5 and O6, a coarser mesh of k-points may change the gradient by up to a quarter, or by 0.04 × 10²¹ V/m² where it is small.", "Where the asymmetry is near 1, Vzz's sign and axis say little.", "The remaining notes are on the crystal's structure and ground state.", "The crystal's relaxation began in space group Pnma with 20 atoms in the primitive cell, and didn't keep that symmetry.", "The electrons with a U may settle in several states, and this is the lowest that a search found in this cell.", "The crystal comes out as a metal with its U, which suits insulators: a U favours moments, and an order of charges or orbitals that would open a gap can be missed."]}, "run_times": {"this_property": ["r²SCAN+U single point with electric field gradients, 2 runs (20 atoms, spin-polarised): 11 min (400 k-points) and 17 min (840 k-points) on 16 vCPUs (AMD EPYC).", "r²SCAN+U single point with electric field gradients, with its SCF unconverged (20 atoms, 400 k-points, spin-polarised): 10 min on 16 vCPUs (AMD EPYC).", "r²SCAN+U single point, with its SCF unconverged (20 atoms, 400 k-points, spin-polarised): 8.2 min on 16 vCPUs (AMD EPYC).", "r²SCAN+U single point (20 atoms, 400 k-points, spin-polarised): 30 min on 32 vCPUs (Intel Xeon).", "Together these used 28 vCPU-hours."]}}